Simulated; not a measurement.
{"material": "amorphous Nd₀.₇Al₀.₃O₁.₀₉N₀.₂₇ on InGaSb₂", "family": "amorphous insulators on silicon, germanium and other cubic channels", "design": {"channel": "InGaSb2", "host": "Nd", "guest": "Al", "share": 0.3, "nitrogen": 0.2}, "what": "band alignment of amorphous Nd₀.₇Al₀.₃O₁.₀₉N₀.₂₇ and InGaSb₂(001), as the mean of 10 stacks", "method": "A stack is periodic, with two abrupt interfaces on InGaSb₂(001), and has no native oxide, interlayer, hydrogen or fixed charge. Both of the channel's faces end in Ga and In. The insulator has just enough extra anions to take the electrons of the faces' cut bonds. The channel is an unstrained, ordered cell of eight atoms, and not a random alloy. The insulator was melted and quenched between the faces by the learned potential PET-MAD, with every mass set to 25 u, under restraints that keep the channel whole, its back bonds free of anions, the anions apart and the film unpolarised. Then r²SCAN relaxed it for up to about eight steps at one k-point, with the channel's inner planes held, and lined up the two sides by the potentials at their atoms. The insulator's edges are medians over 6 cells of the glass alone, which PET-MAD quenched and r²SCAN relaxed. They are from PBE0 with 1/ε∞ of exact exchange, in one snapshot of PET-MAD's zero-point and 300 K vibrations. The channel's edges are HSE06's at r²SCAN's lattice, with the valence edge raised as spin–orbit coupling raises r²SCAN's. The code is our DFT code, but for the channel's lattice and spin–orbit shift and the glass's ε∞, which are VASP's. The optical permittivity is from r²SCAN in VASP.", "check_against_measurements": {"summary": "This method failed its check, against internal photoemission from one group on 12 channels and photoemission from seven groups on silicon. Between channels, a change in the insulator's conduction edge over the channel's valence edge was 0.68 eV off (root mean square), where 0.5 was allowed and predicting no change gives 0.70. A change of insulator was 0.69 eV off for electrons, against 0.64, and 0.87 for holes, against 0.92. Without silica, both were about twice as far off as predicting no change. Against internal photoemission, the conduction edges of insulators other than silica lay 0.5 eV too low on silicon, on average, and 0.5 eV too high on germanium. Barriers for holes were 0.7 eV too high on average, and Al₂O₃'s and HfO₂'s on silicon 0.9 to 2.3 eV too high. Nine of the alloy channels weren't compared, SiGe among them. The channel's gap, which the barrier for electrons subtracts, is unchecked, as are the density, the permittivity and the bonds.", "properties": {}}, "known_limit": "Where our DFT code holds a lanthanide's 4f shell in the core, it uses pslibrary's PAW files with an added f projector. That projector was set by agreement with VASP, so a repeat in VASP isn't wholly independent.", "caveats": ["The potential feels no long-range field, and it sets where the ions near the interface end up, and so the interface's dipole. Melting eight pairs again in r²SCAN moved their mean barriers by up to 0.7 eV, and the standard errors leave that out.", "A stack has a gap if r²SCAN gives it over 0.3 eV at its one k-point. The others are averaged in, and the mean is unsound if they are the majority.", "The learned potential treated Nd as La. DFT has Nd with its 4f shell in the core, so the edges leave out any 4f levels.", "By our own rule, a cell is partly crystallised if its cations' strongest Bragg peak is over half a perfect crystal's. Glassy ones have 0.15 to 0.4 of it, and some lie between.", "The hybrid's gaps of these glasses can miss those of real films by about 2 eV either way. Silica's is 9.9 eV against a measured 8.9 (Afanas'ev and Stesmans, 2000)."], "caution": "Some of these results are doubtful; see the notes after them.", "percent_of_stacks_with_a_gap": 70.0, "channel_gap_ev": 0.12, "values": {"electron_barrier_ev": 2.361, "hole_barrier_ev": 1.483, "insulator_gap_ev": 3.964, "density_g_cm3": 5.863, "optical_permittivity": 4.292}, "standard_errors_of_sampling": {"electron_barrier_ev": 0.111, "hole_barrier_ev": 0.128, "insulator_gap_ev": 0.15, "density_g_cm3": 0.042, "optical_permittivity": 0.027}, "standard_deviation_between_stacks_ev": 0.271, "with_the_glass_edges_from": {"r2scan": {"electron_barrier_ev": 1.907, "hole_barrier_ev": 0.731}, "hse06": {"electron_barrier_ev": 2.146, "hole_barrier_ev": 1.205}, "dielectric_dependent_pbe0_at_rest": {"electron_barrier_ev": 2.437, "hole_barrier_ev": 1.504}}, "partly_crystallised_but_counted_with_the_rest": {"stacks": "0 of 10", "cells_of_the_glass": "0 of 6"}, "definitions": "The barrier for holes is the channel's valence edge less the insulator's, and that for electrons is the insulator's conduction edge less the channel's. By our own rule, the glass's valence edge passes over one filled level for every 20 anions, which in oxides usually puts it 0.2 to 0.7 eV under the highest, and with nitrogen can put it further. Its conduction edge passes over up to as many empty levels that are spread over fewer than ten atoms.", "notes_on_the_results": {"caveats": ["The channel has next to no gap in this calculation, and any that the real one has would lower the barrier for electrons."]}, "run_times": ["r²SCAN and HSE06 on the channel's crystal in our DFT code (8 atoms): 296 s on 16 vCPUs (Intel Xeon).", "melt, quench and vibrations of the glass with PET-MAD, 6 runs (104 atoms): 889 to 1,628 s each on 4 vCPUs (Intel Xeon).", "r²SCAN relaxation of the glass in our DFT code, 6 runs (104 atoms): 188 to 490 s each on 16 vCPUs (AMD EPYC).", "levels of the glass in our DFT code, once with HSE06 and twice with dielectric-dependent PBE0, 6 runs (104 atoms): 251 to 477 s each on 16 vCPUs (AMD EPYC).", "melt and quench of the insulator on the channel with PET-MAD, 10 runs (264 atoms): 1,283 to 1,765 s each on 16 vCPUs (AMD EPYC).", "r²SCAN relaxation of the stack in our DFT code, 10 runs (264 atoms): 580 to 1,126 s each on 16 vCPUs (AMD EPYC, Intel Xeon)."]}